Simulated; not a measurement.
{"formula": "AlGe", "space_group": "Cm", "property": "band gap", "method": {"name": "HSE06, without phonons or spin–orbit coupling", "program": "dft", "known_error": "In our tests HSE06 closed several narrow gaps, of up to 0.3 eV, and an optical one of 0.75 eV. A zero can also be false where the real crystal has a lower symmetry."}, "structure": {"cell": {"a": 7.966, "b": 2.996, "c": 7.961, "beta": 118.74}, "sites": [["Al", "2a", 0, 0, 0], ["Al", "2a", 0.0398, 0, 0.4798], ["Ge", "2a", 0.1961, 0, 0.8349], ["Ge", "2a", 0.6822, 0, 0.314]], "relaxed_in": "r²SCAN", "starting_structure": "a calculated one from the Alexandria database"}, "values": {"band_gap_eV": 0.0}, "ground_state": {"method": "r²SCAN", "program": "dft", "energy_above_hull_meV_per_atom": 92, "band_gap_eV": 0.0, "magnetic_order": "none"}, "run_times": {"this_property": ["HSE06 single point with band energies (4 atoms, 240 k-points, bands at 9 k-points): 15 s on 16 vCPUs (AMD EPYC)."]}}